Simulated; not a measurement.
{"film": "amorphous In–Ga oxide (In:Ga = 1:2)", "defect": "one added H", "series": "Added H atoms in amorphous In–Ga oxide (In:Ga = 1:2), from site to site", "method": "Plane-wave PAW DFT in our DFT code, at the one k-point (¼, ¼, ¼) and at the film's own fixed lattice. r²SCAN found the structures, with the middle of a smooth cutoff at 330 eV in the searches and then at 540 eV. HSE06, DD-PBE0 and HISS are single points at those structures, at 510 eV. DD-PBE0 has 1/ε∞ = 0.284 of exact exchange, by the film's calculated ε∞, and HISS is a double range-separated hybrid. An even number of electrons was relaxed without spin, and then tested for a lower magnetic state in r²SCAN, but in the hybrids only at saddles with a narrow gap. \"HSE06, relaxed\" is no single point, but has each structure converged again in HSE06. At each charge DFT relaxed starting structures about the site, and for a full shell that stayed there a learned potential proposed more. The lowest form at the site was taken, which needn't be the lowest in the cell. Where hops were searched, it then settled, step by step, into any lower minimum that it reaches with its electrons kept, either over less than 0.2 eV or, if that minimum is no hop away, by a way no higher than its lowest hop. Values are for the settled form unless they say otherwise. H was searched throughout one sphere, of radius 3.5 Å about an O, so its forms lie at different places. At +1 it's a hydroxyl. At −1 it was searched as H⁻ on metal, and separately as a hydroxyl beside two electrons that metals trap within 4.2 Å of the H, and a level takes the lower of those in each method unless it says otherwise. That second search mostly began by drawing two metals together as the O between them made way. It had no learned potential, hops or settling, so how fast its form arises is unknown, and charge 0 wasn't started from it. A formation energy has the Fermi level at the conduction edge, counts O from ½O₂ and H from ½H₂ at rest, and has Kumagai and Oba's correction for a charge's images. A level (q/q′) is the Fermi level at which those charges tie. Levels are counted from the same method's conduction edge in the perfect cell, with its atoms at rest, so a negative one is in the gap and a positive one in the band. That edge is at Γ, from a 2×2×2 mesh. Electrons that spread over more than a quarter of the atoms are the band's, and give no value. Atoms' shares and charges, lengths and harmonic wavenumbers are r²SCAN's. A free energy adds the ideal gas and three modes for each atom that comes or goes, and no other change in the film's vibrations or edges. To see whether the glass itself had relaxed, each full shell's form was undone, with any missing O put back in the best of up to 25 holes. A form one hop away wasn't, and may include such a gain. It's the end of one of the lowest few hops, and others may end lower. In, Ga and Zn count as bonded to O within 2.65, 2.35 and 2.5 Å, and to H within 2.45, 2.2 and 2.25. A bond to O is broken or made if it passes that by 0.15 Å on both sides. Coordinates are in Å from the O, the vacant site, the H or the middle of two H.", "film's_making": "The film is modelled by 8 cubic, periodic and stoichiometric cells of 180 atoms, with no surface and no hydrogen of their own. A learned potential cooled each from a melt, at 10 K/ps from 1,900 to 700 K, at no pressure. r²SCAN relaxed the cells to zero pressure, though a cube keeps a shear stress of about 1 GPa, and aged them: it put a vacancy (neutral, and +2) or a proton at each O, or a hydride beside each metal atom, relaxed, undid that and relaxed again, and kept any form that was over 0.04 eV lower with no O–O or metal–metal bond. A wider search can still find lower ones. A sputtered or ALD film isn't made so, and its structure may differ.", "known_errors": "At 34 sites r²SCAN's search was repeated with twice the effort and another seed. Of their 60 forms, 49 kept their energy within 0.05 eV. Seven came out lower, by up to 0.4 eV (about 30% of r²SCAN's gap), and four higher, by up to 0.75. Forms in five compositions were relaxed again in cells eight times as large, in r²SCAN at the lower cutoff and with no new search. Some bare vacancies then gave their electrons to the band, and fell by 0.4 to 1.5 eV (30% of r²SCAN's gap or more), so the small cell can hold forms that a film wouldn't. They were all three neutral ones whose filled level lay within 0.3 eV of the conduction edge, three of 13 from there to 0.7, and seven of nine at +1 within 0.6, but none of 13 deeper forms. With electrons kept at the defect, 39 levels moved by 0.05 eV (root mean square; 4% of that gap), and 81 formation energies by 0.06, but 20 others, in which more than five atoms move over 0.5 Å, by 0.18 (15%). At the same structures, 16 r²SCAN levels differed in VASP by 0.04 eV, and 40 formation energies by 0.07 (root mean squares; 3 and 5% of the gap). From each method's conduction edge, 29 levels lay on average 0.57 eV higher in r²SCAN than in the RPA with G₀W₀'s edge, and 0.40 higher in HSE06 (19 and 14% of G₀W₀'s gap). DD-PBE0's and HISS's differed from the RPA's by 2 and 5% of it (root mean squares), though their gaps are 17% wider. Those tests were made before the hydroxyl was searched at −1. With about twice the starts its energy stayed within 0.05 eV at 17 of 24 sites, fell at six, by up to 0.3 eV (about 25% of r²SCAN's gap), and rose at one, by 0.4. A site then also starts from the whole cell's other minima, which lowered about one in eight, by a median of 0.3 eV and up to 1.2. Others may be missed by as much. In cells eight times as large, 20 forms with two electrons trapped beside one H were relaxed again too. Five of the nine whose filled level lay over r²SCAN's conduction edge or within 0.3 eV of it gave them to the band, but none of 11 deeper ones. With their electrons kept, their levels moved by 0.05 eV (root mean square; 3% of r²SCAN's gap). With the hydroxyl, 13 r²SCAN levels differed in VASP by 0.02 eV (2% of the gap), and 11 lay on average 0.57 eV over the RPA's, HSE06's 0.36 over, DD-PBE0's 0.04 under and HISS's 0.06 over (19, 12, 1 and 2% of G₀W₀'s gap). The correction for images puts its whole charge at the H, which by a model of two point charges lowers its level by about 0.02 eV.", "lab_check": "We found no measured thermodynamic level or formation energy of this defect in an amorphous film, so those and their trends with composition are unchecked. r²SCAN and HSE06 make H a shallow donor in crystalline ZnO, In₂O₃ and β-Ga₂O₃, as H or muonium is observed to be, while DD-PBE0 and HISS put its (+1/−1) level 0.3 eV under β-Ga₂O₃'s conduction edge. In dense amorphous InGaZnO₄ each method makes the lowest H⁺ stabler than the lowest H⁻ up to the conduction edge, in all eight cells, and in HSE06 no neutral atom was stable at any of 58 sites, as measured carriers and muons imply. A hydroxyl beside two trapped electrons, which was searched after that check, is stabler than the cell's lowest H⁺ at the edge in one of them in DD-PBE0 and HISS, and in none in r²SCAN or HSE06. With no bar set, H⁻'s filled level there (at the 50 or so sites where it stood out from the valence band) was on average 27% shallower in HSE06 than a measured state that grows with H but may be OH's, and 3 to 6% deeper in HISS and DD-PBE0. Five of hydrogen's harmonic wavenumbers in crystalline ZnO and In₂O₃ were 5.3% from measured ones in r²SCAN (root mean square, with the stretches' anharmonicity taken out), which just misses our bar of 5%. HSE06's gap of amorphous InGaZnO₄ is 21% under measured ones, and DD-PBE0's and HISS's are 8 to 9% over.", "cell": {"atoms": "In24 Ga48 O108", "side_Å": 13.11, "film's_density_g/cm³": 5.82}, "site": "cell 7, site 89, an O that was chosen at random, apart from its cell's others", "cell's_gap_eV": {"r²SCAN": 1.77, "HSE06": 2.87, "DD-PBE0": 3.91, "HISS": 3.87, "HSE06, relaxed": 2.91}, "calculated_static_permittivity_in_the_correction": 12.8, "charges": [{"charge": "+1", "starting_structures": "60, of which 11 went to another place or bonding", "hydrogen_is": "a hydroxyl", "hydrogen": [{"nearest_O_Å": 0.971, "next_O_Å": 2.32, "between_those_O_Å": 2.98, "nearest_O's_metals": "In at 2.09 Å (5 O), In at 2.24 Å (6 O)", "Bader_charge_e": 0.61}], "from_the_chosen_site_Å": 2.49, "film's_change": {"furthest_move": "In by 2.48 Å", "move_over_0.5_Å": "1 In and 4 O", "bonds_broken": "4 In–O and 2 Ga–O", "bonds_made": "5 In–O and 1 Ga–O"}, "atoms_within_3.5_Å_xyz": "H 0.00 0.00 0.00; O 0.11 0.01 0.96; O 0.06 1.88 -1.36; O -0.62 -0.97 -2.06; In 0.83 1.79 1.77; Ga -0.89 0.75 -2.49; In -1.33 -1.40 1.96; O -0.91 -2.71 0.29; O -2.37 1.31 -1.08; O -2.61 0.22 1.85; Ga -1.92 -2.10 -1.50; Ga 1.83 1.96 -1.76; O 2.14 -2.28 -0.75; Ga -1.45 2.91 -0.67; Ga -3.33 0.43 0.20; O 2.52 0.29 -2.28; O -0.51 3.32 0.89; O 0.57 -2.25 2.62", "H's_wavenumbers_cm⁻¹": [3654, 900, 501], "formation_energy_eV": {"r²SCAN": -0.8, "HSE06": -0.54, "DD-PBE0": -0.11, "HISS": -0.18, "HSE06, relaxed": -0.52}, "of_which_the_images'_correction_in_r²SCAN_eV": 0.1, "to_add_for_a_free_energy_eV": {"for its H, against 0.05 bar of H₂": {"100 °C": 0.43}}}, {"charge": "0", "searched_without": "any start from the hydroxyl beside trapped electrons, which with one electron may be a form too, and the lowest", "starting_structures": "2, of which 1 trapped their charge elsewhere in the film and 1 gave electrons to the conduction band", "no_form": "r²SCAN found none here, and the hybrids weren't tried."}, {"charge": "−1", "searched_as": "H⁻ on metal", "starting_structures": "45, of which 5 went to another place or bonding and 7 gave electrons to the conduction band", "hydrogen_is": "H on metal", "hydrogen": [{"nearest_O_Å": 2.377, "its_metals": "Ga at 1.52 Å (3 O)", "Bader_charge_e": -0.35}], "from_the_chosen_site_Å": 3.46, "film's_change": {"furthest_move": "O by 0.74 Å", "move_over_0.5_Å": "3 O", "bonds_broken": "1 In–O and 2 Ga–O", "bonds_made": "1 Ga–O"}, "atoms_within_3.5_Å_xyz": "H 0.00 0.00 0.00; Ga -0.22 -1.07 -1.05; O -0.13 0.26 2.36; O -2.09 1.14 -0.96; Ga -0.62 1.97 1.85; O 0.21 -2.75 -0.49; O 0.91 -0.82 -2.57; O -0.16 2.87 0.34; O 2.89 0.43 -0.63; Ga 1.16 -1.12 2.58; O -1.74 -1.48 -2.09; Ga -3.15 0.73 0.50; O 2.52 -1.61 1.40; In -0.84 2.80 -1.66; Ga 2.41 2.18 -0.90; O 1.18 2.32 -2.26; O -3.09 -1.00 1.19; O -0.18 -2.40 2.51", "H's_wavenumbers_cm⁻¹": [2102, 665, 554], "highest_filled_Kohn–Sham_level_with_over_8%_on_H,_where_near_or_over_the_valence_edge_eV": {"r²SCAN": -1.74, "HSE06": -2.73, "DD-PBE0": -3.75, "HISS": -3.66, "HSE06, relaxed": -2.74}, "formation_energy_eV": {"r²SCAN": 0.66, "HSE06": 0.56, "DD-PBE0": 0.12, "HISS": 0.24, "HSE06, relaxed": 0.52}, "of_which_the_images'_correction_in_r²SCAN_eV": 0.1, "to_add_for_a_free_energy_eV": {"for its H, against 0.05 bar of H₂": {"100 °C": 0.32}}}, {"charge": "−1", "searched_as": "a hydroxyl beside two trapped electrons", "starting_structures": "97, of which 33 gave electrons to the conduction band, 6 trapped their charge elsewhere in the film and 17 went to another place or bonding", "hydrogen_is": "a hydroxyl", "hydrogen": [{"nearest_O_Å": 0.982, "next_O_Å": 1.89, "between_those_O_Å": 2.75, "nearest_O's_metals": "Ga at 1.87 Å (4 O), Ga at 2.00 Å (5 O)", "Bader_charge_e": 0.62}], "trapped_electrons": {"of_the_highest_filled_level": "In with 3 O has 22% (and gains 0.67 e), Ga with 3 O has 19% (and gains 0.57 e)", "closest_of_those_metals": "In–Ga at 2.50 Å, against 3.48 in the perfect film"}, "from_the_chosen_site_Å": 1.17, "film's_change": {"furthest_move": "Ga by 1.35 Å", "move_over_0.5_Å": "1 Ga and 3 O", "bonds_broken": "1 In–O and 2 Ga–O", "bonds_made": "1 In–O and 3 Ga–O"}, "atoms_within_3.5_Å_xyz": "H 0.00 0.00 0.00; O 0.27 -0.05 0.94; O -1.39 -0.40 -1.22; Ga 2.14 -0.06 0.92; Ga -1.24 0.81 1.92; O 1.36 -1.19 -1.66; O -1.55 1.87 0.37; Ga -1.90 -1.72 0.04; O 2.57 0.97 -0.52; O -2.20 -0.82 1.67; Ga -2.61 1.04 -0.92; O -0.77 -3.15 0.44; In 1.91 0.81 -2.54; O 2.44 -1.84 1.22; In -0.38 -1.58 -2.89; O 0.41 2.28 -2.53", "H's_wavenumbers_cm⁻¹": [3421, 1148, 727], "trapped_electrons'_Kohn–Sham_level_eV": {"r²SCAN": -1.02, "HSE06": -1.74, "DD-PBE0": -2.69, "HISS": -2.42, "HSE06, relaxed": -1.8}, "formation_energy_eV": {"r²SCAN": 1.01, "HSE06": 0.73, "DD-PBE0": 0.28, "HISS": 0.37, "HSE06, relaxed": 0.68}, "of_which_the_images'_correction_in_r²SCAN_eV": 0.09, "to_add_for_a_free_energy_eV": {"for its H, against 0.05 bar of H₂": {"100 °C": 0.45}}, "relaxed_at_+1,_in_r²SCAN_at_the_lower_cutoff": {"over_the_form_given_at_+1_eV": 0.78, "film's_furthest_atom_from_its_first_place_Å": 0.38}}], "level_(+1/−1)_from_the_conduction_edge_eV": {"r²SCAN": 0.73, "HSE06": 0.55, "DD-PBE0": 0.12, "HISS": 0.21, "HSE06, relaxed": 0.52}, "that_level_with_each_form_at_−1_eV": {"searched as H⁻ on metal": {"r²SCAN": 0.73, "HSE06": 0.55, "DD-PBE0": 0.12, "HISS": 0.21, "HSE06, relaxed": 0.52}, "searched as a hydroxyl beside two trapped electrons": {"r²SCAN": 0.91, "HSE06": 0.64, "DD-PBE0": 0.2, "HISS": 0.28, "HSE06, relaxed": 0.6}}, "stable_charge_at_the_conduction_edge,_before_any_hop": {"r²SCAN": "+1", "HSE06": "+1", "DD-PBE0": "+1", "HISS": "+1", "HSE06, relaxed": "+1"}, "those_methods_agree_on_it": true, "notes": ["At charge +1, the film doesn't go back once the defect is undone, but in r²SCAN stays 0.23 eV over where it began."], "note_on_the_runs": "A run of rough relaxations has up to four, with the time of all and the steps of the longest.", "run_times": ["rough r²SCAN relaxations of a search, in our DFT code, 61 runs (180 to 181 atoms): 96 to 2,862 s each on 4 vCPUs (AMD EPYC, AMD EPYC 9755, Intel Xeon).", "relaxations with a learned potential, and not DFT, 2 runs (181 atoms): 4 to 8 s each on one shared H100.", "r²SCAN relaxation and single point, in our DFT code, 4 runs (180 to 181 atoms): 292 to 468 s each on 8 vCPUs (AMD EPYC, Intel Xeon).", "single points in HSE06, DD-PBE0, HISS, with the search for lower states, in our DFT code, 3 runs (181 atoms): 41 to 53 s each on one H100.", "HSE06 relaxation and single point, in our DFT code, 3 runs (181 atoms): 24 to 25 s each on one H100.", "r²SCAN force constants by finite differences, in our DFT code, 3 runs (181 atoms): 206 to 598 s each on 8 vCPUs (AMD EPYC).", "the molecule H₂ in each method, in our DFT code (2 atoms): 43 s on one H200.", "rough r²SCAN relaxations of a search, in our DFT code (180 atoms): 8 s on one H200.", "r²SCAN relaxation and single point, in our DFT code (180 atoms): 14 s on one H200.", "single points in HSE06, DD-PBE0, HISS, with the search for lower states, in our DFT code (180 atoms): 48 s on one H200.", "HSE06 relaxation and single point, in our DFT code (180 atoms): 20 s on one H200.", "single points in r²SCAN, HSE06, DD-PBE0, HISS, with the search for lower states, in our DFT code (180 atoms): 136 s on one H200.", "single points in HSE06, with the search for lower states, in our DFT code (180 atoms): 41 s on one H200."]}